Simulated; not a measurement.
{"formula": "BaIn3Ge", "space_group": "I4mm", "property": "electric field gradients and quadrupole couplings", "method": {"name": "r²SCAN", "program": "dft", "known_error": "In our tests on 74 crystals, 83 quadrupole couplings of various elements lay typically 10% from the measured ones, and within 25% four times in five, though small ones can be far off."}, "notes": ["The gradients are for atoms at rest. Vzz is the tensor's principal value of largest size. A coupling is the size of eQVzz/h, for the isotope's tabulated quadrupole moment Q (Stone, IAEA, INDC(NDS)-0833, 2021). A site's number counts its element's sites in the structure's order.", "Spin–orbit coupling is left out, which can move the gradients at and beside In. In our tests it moved some heavy elements' by next to nothing, and Bi's in Bi₂Se₃ by over half."], "caution": "Some of these results are doubtful; see the notes after them.", "structure": {"cell": {"a": 5.077, "c": 11.135}, "sites": [["Ba", "2a", 0, 0, 0], ["In", "2a", 0, 0, 0.3792], ["In", "4b", 0, 0.5, 0.2415], ["Ge", "2a", 0, 0, 0.6218]], "relaxed_in": "r²SCAN", "starting_structure": "a calculated one from the Alexandria database"}, "values": {"sites": {"Ba": {"Vzz_1e21_V_per_m2": 2.22, "asymmetry": 0.0, "isotope": "137Ba", "quadrupole_coupling_size_MHz": 12.7, "highest_NQR_line_MHz": 6.35}, "In1": {"Vzz_1e21_V_per_m2": 0.27, "asymmetry": 0.0, "Vzz_axis": "along c (towards a neighbouring Ge)", "isotope": "115In", "quadrupole_coupling_size_MHz": 5.1, "highest_NQR_line_MHz": 0.85}, "In2": {"Vzz_1e21_V_per_m2": -7.9, "asymmetry": 0.44, "Vzz_axis": "along c", "isotope": "115In", "quadrupole_coupling_size_MHz": 147, "highest_NQR_line_MHz": 24.2}, "Ge": {"Vzz_1e21_V_per_m2": -1.69, "asymmetry": 0.0, "isotope": "73Ge", "quadrupole_coupling_size_MHz": 8.03, "highest_NQR_line_MHz": 1.34}}}, "ground_state": {"method": "r²SCAN", "program": "dft", "energy_above_hull_meV_per_atom": 47, "magnetic_order": "none"}, "notes_on_the_results": {"notes": ["At In1, a coarser mesh of k-points changes the gradient by 20%.", "By Löwdin's projections, In1's p orbital along the axis of Vzz holds 0.69 electrons, and the two across it 0.75 each on average; In2's p orbital along the axis of Vzz holds 0.72 electrons, and the two across it 0.58 each on average. These counts move charge from anions to cations, so they compare only between sites with like neighbours, and to about 0.03 electron. In our tests an imbalance of under 0.2 electron followed the gradient poorly.", "At Ba and Ge, a coarser mesh of k-points may change the gradient by up to a quarter, or by 0.04 × 10²¹ V/m² where it is small.", "The remaining notes are on the crystal's structure and ground state.", "The crystal's relaxation began in space group Imm2 with 5 atoms in the primitive cell, and ended within 0.03 Å of the higher symmetry of space group I4mm."]}, "run_times": {"this_property": ["r²SCAN single point with electric field gradients (5 atoms, 3,200 k-points): 12 s on 16 vCPUs (AMD EPYC).", "r²SCAN single point with electric field gradients (5 atoms, 1,600 k-points): 24 s on 4 vCPUs (AMD EPYC).", "r²SCAN single point (5 atoms, 600 k-points): 16 s on 4 vCPUs (AMD EPYC).", "Together these used 5.9 vCPU-minutes."]}}